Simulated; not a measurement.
{"formula": "Sr2GaAlSe5", "space_group": "Cmc2_1", "property": "point defect", "of": {"defect": "N on Se's site", "site": ["Se", "4a", 0, 0.3114, 0.2926]}, "method": {"name": "r²SCAN+rVV10 supercell at one k-point, searched from several starting structures in PBEsol, corrected for its size, and set against HSE06's band edges", "program": "VASP 6.6.1, with our DFT code for the band edges and the permittivity, and pydefect 0.10.1 for the correction", "known_error": "Twenty-four acceptors' levels were 0.26 eV from measured ones on average, and mostly too deep; formation energies were 0.5 eV off for Schottky and Frenkel pairs, nearly all in halides, and a like calculation of neutral oxygen vacancies was 0.8 eV off."}, "notes": ["The remaining notes are on the crystal's structure and ground state.", "The gap in r²SCAN+rVV10 is typically 20 to 30% too narrow, by our tests."], "caution": "Some of these results are doubtful; see the notes after them.", "structure": {"cell": {"a": 3.889, "b": 18.713, "c": 12.404}, "sites": [["Sr", "4a", 0, 0.1156, 0], ["Sr", "4a", 0, 0.1231, 0.3794], ["Ga", "4a", 0, 0.4371, 0.2329], ["Al", "4a", 0, 0.2265, 0.6575], ["Se", "4a", 0, 0.0429, 0.6222], ["Se", "4a", 0, 0.2835, 0.0216], ["Se", "4a", 0, 0.3114, 0.2926], ["Se", "4a", 0, 0.3525, 0.687], ["Se", "4a", 0, 0.4956, 0.4007]], "relaxed_in": "r²SCAN+rVV10", "starting_structure": "a calculated one from the Alexandria database"}, "values": {"host_band_gap_eV": 2.27, "stable_charges": [2, 1, 0, -1], "transition_levels": [{"charges": "+2/+1", "above_valence_band_eV": 0.06, "below_conduction_band_eV": 2.21}, {"charges": "+1/0", "above_valence_band_eV": 0.66, "below_conduction_band_eV": 1.61}, {"charges": "0/-1", "above_valence_band_eV": 0.9, "below_conduction_band_eV": 1.37}], "formation_energy_with_fermi_level_at_valence_band_top_eV": {"+3": 2.35, "+2": 2.14, "+1": 2.19, "0": 2.85, "-1": 3.75}, "formation_energy_with_fermi_level_in_mid_gap_eV": 2.62, "growth_for_these_energies": {"favours_the_defect": "most", "chemical_potentials_from_elements_at_0_K_eV": {"N": -1.03, "Se": -0.28}, "in_equilibrium_with": ["the phases into which the crystal would decompose, in its place", "N₂ gas at 1000 K and 1 bar", "solid SrSe from the Materials Project", "solid SrAl₂Se₄ from the Materials Project", "solid AlN from the Materials Project"]}, "unpaired_electrons": {"+2": 1, "+1": 0, "0": 1, "-1": 0}, "capture_of_a_carrier": {"charge_before": 0, "captures": "electron", "zero_phonon_line_eV": 1.37, "relaxation_energy_eV": 0.69, "mean_phonon_energy_meV": 43, "huang_rhys_factor": null, "classical_barrier_to_nonradiative_capture_eV": 0.17, "emission_peak_if_radiative_eV": 0.68, "emission_width_at_300_K_eV": 0.49}}, "ground_state": {"method": "r²SCAN+rVV10", "program": "our DFT code", "energy_above_hull_meV_per_atom": 67, "magnetic_order": "none"}, "notes_on_the_results": {"notes": ["Charges from +3 to −1 were calculated, in a supercell of 54 atoms whose images lie 11.0 Å apart. There, at one mean-value k-point, away from Γ, VASP relaxed 18 defect structures with PBEsol, and then, with r²SCAN+rVV10, the best at each charge that the defect held. A relaxation stops, often at its first step in the second functional, once it is predicted to gain under 4 meV more in the first or 8 meV in the second, and that gain is counted. One that runs out of steps may have up to 50 meV left. The size correction (after Kumagai and Oba) uses a static permittivity of 12.5 to 16.3 by axis. Of three sites it is on the one that is lowest at a charge of −1, by 0.37 and 0.77 eV in PBEsol. Its other charges were started only there, and on another site its levels may differ. Of the five sites that Se has, only three were calculated.", "Aligned by the mean electrostatic potential, HSE06's valence-band top lies 0.32 eV below r²SCAN+rVV10's, and its conduction-band bottom 0.17 eV above r²SCAN+rVV10's, whose gap is 1.77 eV with the supercell's settings. Unless it is said below, a deep level stays put while those edges move, so its depth changes by that edge's shift.", "At a charge of −1, it has 2 Al at 1.88 to 1.91 Å and 1 Ga at 1.92 Å, where Se had 1 Ga at 2.46 Å, 2 Al at 2.66 Å and 2 Sr at 3.50 Å (of which 2 Sr are now 3.78 to 4.05 Å away), and lies 0.6 Å off the site, and one Al atom has moved 0.7 Å towards the defect's site. At a charge of 0, with one unpaired electron and 87% of the atoms' spin on one N and one Se, it has 2 Al at 1.92 Å and 1 Ga at 1.96 Å, where Se had 1 Ga at 2.46 Å, 2 Al at 2.66 Å and 2 Sr at 3.50 Å (of which 2 Sr are now 4.10 to 4.40 Å away), and lies 0.9 Å off the site, and one Al atom has moved 0.7 Å towards the defect's site. At a charge of +1, it has 1 Al at 1.86 Å, 1 Se at 1.93 Å and 1 Ga at 1.94 Å, where Se had 1 Ga at 2.46 Å, 2 Al at 2.66 Å and 2 Sr at 3.50 Å (of which 2 Sr are now 4.59 to 5.05 Å away and 1 Al is now 3.00 Å away), and lies 1.5 Å off the site. At a charge of +2, with one unpaired electron and 56% of the atoms' spin on one N, it has 1 Se at 1.83 Å, 1 Al at 1.89 Å and 1 Ga at 2.00 Å, where Se had 1 Ga at 2.46 Å, 2 Al at 2.66 Å and 2 Sr at 3.50 Å (of which 2 Sr are now 4.76 to 5.34 Å away and 1 Al is now 3.34 Å away), and lies 1.9 Å off the site.", "At a charge of +3 it or the atoms near it can rearrange, but the best such structure that was found misses being stable by 0.21 eV where it comes nearest: it has 1 Se at 1.78 Å, 1 Al at 1.89 Å and 1 Ga at 2.00 Å, where Se had 1 Ga at 2.46 Å, 2 Al at 2.66 Å and 2 Sr at 3.50 Å (of which 2 Sr are now 4.77 to 5.34 Å away and 1 Al is now 3.49 Å away), and lies 1.9 Å off the site, and one Al atom has moved 1.0 Å away from the defect's site, and two Se have formed a bond of 2.55 Å.", "These energies put the crystal 67 meV per atom above its competing phases of other formulas, so it is taken as level with them, which narrows the chemical potentials' range or fixes them.", "At a charge of 0 the defect can capture an electron from the conduction-band bottom, which frees 1.37 eV. The atoms then move, by 11.4 amu^½ Å in mass-weighted distance, and give 0.69 eV to phonons, so the emission peaks at 0.68 eV. Of that relaxation, 0.16 eV is the correction for the cell's size, mostly for the ions' polarisation beyond it. The motion and its forces are only those within the cell. By the forces that set off that motion, the phonons' mean energy is 43 meV, and so the Huang–Rhys factor is 16. That makes the band 0.41 eV wide at half its height in the cold, and 0.49 eV at 300 K. The two states' parabolas cross 0.17 eV up, which is the classical barrier to capture without light. Any error in HSE06's gap passes into these energies. Stiff modes rule the phonons' mean energy, and far softer ones the atoms' motion, so that Huang–Rhys factor can't be trusted. In our tests in GaN, this method's emission peaks were 0.15 to 0.9 eV too low.", "That near the valence-band top, and at so high a charge, (+2/+1) may not lie in the gap at all, given the error of the correction for the cell's size.", "N₂ is taken as no richer than at 1000 K and 1 bar, and all else is at 0 K. No growth is in equilibrium with so unstable a crystal. Its own atoms' chemical potentials are on average 0.07 eV higher than those that are used, and one element's may be many times that, which would shift the formation energies, but not the levels.", "The level (+2/+1) lies inside r²SCAN's own valence band, and would leave the gap if it moved with that edge to HSE06's. The charge 0 is stable by only 0.12 eV, which is within this method's error, so it may not be stable at all. Only the nearest neighbours are listed, so longer bonds may be left out."]}, "run_times": {"this_property": ["Our DFT code, r²SCAN single point, 2 runs (18 atoms): 13 s (20 k-points) and 39 s (80 k-points) on 4 vCPUs (AMD EPYC).", "Our DFT code, r²SCAN single point with band energies (18 atoms, 20 k-points, bands at 48 k-points): 17 s on 16 vCPUs (AMD EPYC).", "Our DFT code, r²SCAN single point with band energies, 2 runs (18 atoms): 20 s (20 k-points, bands at 8 k-points) and 31 s (81 k-points, bands at 4 k-points) on 4 vCPUs (AMD EPYC).", "Our DFT code, HSE06 single point with band energies (18 atoms, 20 k-points, bands at 1 k-point): 3.3 min on 16 vCPUs (AMD EPYC).", "Our DFT code, r²SCAN DFPT Γ-point phonons, permittivity and Born charges with their ground state (18 atoms, 40 k-points, further k-points of its own for the field's response): 2.8 min on 16 vCPUs (AMD EPYC).", "pydefect, finite-size charge corrections, 21 runs: 2 to 3 s each on 4 vCPUs, summing to 51 s.", "Its runs, timed or not, include those on the perfect crystal, and any on an element, but not those behind its hull of competing phases."]}}